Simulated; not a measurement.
{"formula": "ZrSiS", "space_group": "P4/nmm", "property": "the optical frequencies, with the atoms that move in each", "method": {"name": "lattice dynamics at Γ, starting from the crystal as relaxed in HSE06", "program": "our DFT code", "run_in": "HSE06", "as_run": ["Our DFT code calculated the vibrations at Γ by perturbation theory in HSE06, for the relaxed crystal. The force constants come from a coarser k-mesh than usual, on which soft polar vibrations come out too soft."], "in_general": "The harmonic frequencies at the zone centre of the primitive cell are calculated in the ground state's own method and magnetic order, for a metal or an insulator. They leave out the longitudinal shift, anharmonicity and the rest of the zone, so they can't show that a crystal is stable. Against 15 or more crystals' measurements, r²SCAN's and HSE06's highest frequency was typically 2 or 3% off, more if soft. Our DFT code gives the force constants, or VASP the forces on displaced atoms, from which our own scripts take them. The scripts impose the crystal's symmetry and the acoustic sum rule, and find the modes."}, "structure": {"origin_choice": 2, "cell": {"a": 3.544, "c": 8.037}, "sites": [["Zr", "2c", 0.25, 0.25, 0.2703], ["Si", "2a", 0.75, 0.25, 0], ["S", "2c", 0.25, 0.25, 0.6215]], "relaxed_in": "HSE06", "starting_structure": "a measured one from the Crystallography Open Database"}, "values": {"lowest_optical_vibration_at_Γ_in_cm⁻¹": 134, "highest_vibration_at_Γ_without_the_longitudinal_shift_in_cm⁻¹": 345}, "notes_on_the_results": {"notes": ["Our DFT code calculated the vibrations at Γ by perturbation theory in HSE06, for the relaxed crystal. The force constants come from a coarser k-mesh than usual, on which soft polar vibrations come out too soft.", "Optical vibrations at Γ in cm⁻¹, each with the element that has the largest share of its kinetic energy: 134 (×2, 84% Zr), 202 (×2, 77% Si), 211 (81% Zr), 277 (79% S), 287 (×2, 61% S), 302 (81% S), 321 (×2, 62% S), 327 (100% Si), 343 (×2, 67% Si), 345 (77% Si).", "Each element's frequency in cm⁻¹, if one of its atoms moved in every primitive cell, all in step, with the other atoms held, as a root mean square over sites and directions: Zr 191, Si 287 and S 273. That leaves out the forces between an atom and its own copies, the nearest 3.5 Å away, so an atom that moved alone could be far faster. The root mean square of all the frequencies at Γ, with the three acoustic ones as zero, is 254 cm⁻¹."]}, "run_times": {"this_calculation": ["Our DFT code, HSE06 DFPT Γ-point phonons with their ground state (6 atoms, 216 k-points): 2.4 min on 32 vCPUs (AMD EPYC)."]}}